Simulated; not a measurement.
{"formula": "Li2AgPbCl6", "space_group": "C2/c", "property": "relaxed structure and formation energy", "method": {"name": "r²SCAN+rVV10", "program": "dft"}, "notes": ["The values with spin–orbit coupling rest on a further run, with no atom moved and the spins started along c. All the others leave it out. In our tests on four compounds of Pb, formation energies lay 0.12 eV per atom below measured enthalpies on average without the coupling, and 0.03 below with it.", "The hull is built from a list of measured and predicted phases of these elements, in the same method. Most of those were relaxed by a learned potential and then loosely by DFT, which in a few left the potential's cell as it was.", "In our tests the cohesive energies of 22 transition metals missed by 0.4 eV per atom on average, and a compound carries its elements' errors in proportion.", "Without spin–orbit coupling, which lowers free atoms of Tl, Pb, Bi and Po, the cohesive energy is too high.", "A label such as Cl1 counts that element's sites, in the structure's order.", "The formation energy is relative to bcc Li, fcc Ag, fcc Pb and Cl₂ molecules.", "Our list of phases has no other structure of this formula, so none was compared.", "Without a U, the gap in r²SCAN+rVV10 of a compound with moments on an open d shell can be several times too narrow.", "r²SCAN+rVV10 can choose the wrong magnetic order, or give one to a crystal that really has none."], "structure": {"cell": {"a": 13.234, "b": 10.608, "c": 6.848, "beta": 106.59}, "sites": [["Li", "8f", 0.2155, 0.0994, 0.2687], ["Ag", "4e", 0, 0.3566, 0.25], ["Pb", "4e", 0, 0.8366, 0.25], ["Cl", "8f", 0.101, 0.38, 0.6048], ["Cl", "8f", 0.1295, 0.0423, 0.5056], ["Cl", "8f", 0.1501, 0.2929, 0.1197]], "relaxed_in": "r²SCAN+rVV10", "before_relaxation": {"source": "a calculated one from the Alexandria database", "space_group": "C2/c", "cell": {"a": 13.812, "b": 11.044, "c": 7.009, "beta": 108.79}, "sites": [["Li", "8f", 0.2123, 0.1028, 0.2924], ["Ag", "4e", 0, 0.341, 0.25], ["Pb", "4e", 0, 0.8397, 0.25], ["Cl", "8f", 0.1061, 0.365, 0.605], ["Cl", "8f", 0.1295, 0.0345, 0.5203], ["Cl", "8f", 0.1435, 0.2882, 0.1242]]}}, "values": {"formation_energy_eV_per_atom": -1.419, "energy_above_hull_meV_per_atom": 43, "cohesive_energy_eV_per_atom": 3.16, "band_gap_eV": 0.52, "gap_is_direct": false, "least_direct_gap_eV": 0.67, "density_g_per_cm3": 3.9, "volume_Å3_per_atom": 23.03, "magnetic_order": "antiferromagnetic", "kind_of_order_is_decided_in_this_method": true, "net_moment_μB_per_formula_unit": 0.0, "formation_energy_with_spin_orbit_eV_per_atom": -1.386, "band_gap_with_spin_orbit_eV": 0.52, "dimensions_of_bonding": 3, "is_polar": false, "nearest_neighbours_Å": {"Li–Cl": 2.31, "Ag–Cl": 2.43, "Pb–Cl": 2.97}, "neighbours": {"Li": "4 Cl at 2.31 to 2.37 Å [LiCl₄ tetrahedron, angles 98 to 124°]", "Ag": "6 Cl (2 at 2.43, 2 at 2.49 and 2 at 3.37 Å) [2 more Cl at 3.92 Å]", "Pb": "8 Cl at 2.97 to 3.06 Å", "Cl1": "1 Li at 2.34 Å, 2 Ag at 2.43 and 3.37 Å and 1 Pb at 2.97 Å", "Cl2": "2 Li at 2.31 and 2.37 Å (118° apart) and 2 Pb at 3.00 and 3.01 Å", "Cl3": "1 Li at 2.35 Å, 1 Ag at 2.49 Å and 1 Pb at 3.06 Å"}, "shortest_distances_of_other_pairs_Å": {"Li–Ag": 3.92, "Li–Pb": 3.93, "Ag–Pb": 3.99}, "lowest_mixture_of_other_formulas": [{"formula": "LiCl", "space_group": "Fm-3m", "share_of_atoms": 0.4, "formation_energy_eV_per_atom": -2.126, "structure_is_from": "the Materials Project"}, {"formula": "PbCl2", "space_group": "Pnma", "share_of_atoms": 0.3, "formation_energy_eV_per_atom": -1.464, "structure_is_from": "the Materials Project"}, {"formula": "Ag3Cl5", "space_group": "C2/m", "share_of_atoms": 0.267, "formation_energy_eV_per_atom": -0.621, "structure_is_by_analogy": true}, {"formula": "Cl2", "space_group": "Cmce", "share_of_atoms": 0.033, "formation_energy_eV_per_atom": -0.207, "structure_is_from": "the Materials Project"}], "energy_above_that_mixture_meV_per_atom": 43}, "notes_on_the_results": {"notes": ["DFT reaches this structure both by itself and after a learned potential has taken the relaxation's first steps. No distortion of lower symmetry was looked for, except any that an order of spins or orbitals brings, so the crystal may be unstable against one.", "Through its 4 Cl, Li shares edges with 2 Pb, and corners with 2 Li (Li–Cl–Li 118°), 3 Ag and 2 Pb. Through its 6 Cl, Ag shares edges with 2 Ag and 3 Pb, and corners with 6 Li. Through its 8 Cl, Pb shares edges with 4 Li, 3 Ag and 2 Pb, and corners with 4 Li.", "The band gap is indirect, from the zone-boundary point k = (0.5, 0.5, 0) to the zone-boundary point k = (1, 0, −0.5). The least direct gap lies at a point near k = (0, 0.33, 0.5). Here k is in the reciprocal axes of the conventional cell.", "Spin–orbit coupling changes the gap by at most a third, and on average narrows the direct gaps by under a third of the least one, so the bands are taken not to be inverted by it."], "on_the_method": {"known_error": "On compounds with a large volume per atom in our tests, it missed measured formation enthalpies by 0.06 eV per atom and volumes by 1.7% on average. Its competing phases and elements may have used any of our builds. Put on one zero, their energies agreed within 0.13 meV per atom in nine of ten, but about one magnetic run in fifty ended in another state."}}, "run_times": {"relaxation_and_ground_state": ["The learned potential PET-MAD, first guess at the structure, which DFT may not use (20 atoms): 18 s on 4 vCPUs (AMD EPYC).", "r²SCAN+rVV10 single point, 16 runs (spin-polarised): from 7 s (20 atoms, 32 k-points, light settings) to 44 s (40 atoms, 16 k-points, light settings) on 16 vCPUs (Intel Xeon), summing to 6.5 min.", "r²SCAN+rVV10 single point (20 atoms, 30 k-points, light settings): 11 s on 4 vCPUs (Intel Xeon).", "r²SCAN+rVV10 relaxation, 4 runs (20 atoms, spin-polarised): from 24 s (24 k-points, 6 steps) to 74 s (105 k-points, 5 steps) on 16 vCPUs (Intel Xeon), summing to 2.8 min.", "r²SCAN+rVV10 single point with band energies, 3 runs (20 atoms, spin-polarised): from 16 s (30 k-points, bands at 12 k-points) to 1.8 min (105 k-points, bands at 80 k-points) on 16 vCPUs (Intel Xeon), summing to 3.0 min.", "r²SCAN+rVV10+SOC single point with band energies, 2 runs (20 atoms, 30 k-points): 57 s (bands at 12 k-points) and 1.9 min (with a search for the band edges over many further k-points) on 16 vCPUs (Intel Xeon).", "Together these used 4.1 vCPU-hours."]}}